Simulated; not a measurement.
{"formula": "Eu3BiV4O16", "space_group": "C222", "property": "magnetic ground state among collinear orders", "method": {"name": "r²SCAN", "program": "dft", "known_error": "On compounds whose moments are Eu's in our tests, it told rightly whether a magnet has a net moment or is an antiferromagnet in 40 of 65, gave a net moment to 25 of the 51 antiferromagnets, and gave moments to all 6 that have no magnetic order. Its competing phases and elements may have used any of our builds. Put on one zero, their energies agreed within 0.13 meV per atom in nine of ten, but about one magnetic run in fifty ended in another state."}, "notes": ["The moments are spins alone, and a site's is that within a sphere whose radius is about 0.4 of its atom's shortest bond.", "A label such as Eu1 counts that element's sites, in the structure's order.", "The values with spin–orbit coupling rest on a further run, with no atom moved and the spins started along c. All the others leave it out.", "r²SCAN puts Eu's filled 4f levels too high, which narrows the gap of a compound of divalent Eu or closes it, and its volume can be 5% too small. It also binds trivalent Eu too weakly, by about 0.6 eV for each Eu atom beyond its usual error, in our test against measurement.", "Beside the open 4f shell of trivalent Ce, Eu or Yb, the gap in r²SCAN usually opens at the 4f levels, and was 4 to 8 times too narrow in our tests on five oxides."], "caution": "Some of these results are doubtful; see the notes after them.", "structure": {"cell": {"a": 6.38, "b": 10.285, "c": 10.259}, "sites": [["Eu", "2a", 0, 0, 0], ["Eu", "4k", 0.25, 0.25, 0.2488], ["Bi", "2c", 0.5, 0, 0.5], ["V", "2b", 0, 0.5, 0], ["V", "2d", 0, 0, 0.5], ["V", "4k", 0.25, 0.25, 0.7519], ["O", "8l", 0.0788, 0.3396, 0.6606], ["O", "8l", 0.0783, 0.1598, 0.8422], ["O", "8l", 0.17, 0.0909, 0.4085], ["O", "8l", 0.171, 0.4093, 0.0904]], "relaxed_in": "r²SCAN", "starting_structure": "a guess, made by putting other elements into another crystal's structure, and relaxing or resizing it with learned potentials"}, "values": {"magnetic_order": "ferromagnetic", "kind_of_order_is_decided_in_this_method": false, "net_moment_μB_per_formula_unit": 18.0, "magnetisation_T": 0.62, "site_moments_μB": {"Eu1": 5.94, "Eu2": 5.94}, "with_spin_orbit": {"sizes_of_spin_moments_μB": {"Eu": 5.91}, "net_spin_moment_μB_per_formula_unit": 17.93}, "without_it_on_the_same_k_points": {"sizes_of_spin_moments_μB": {"Eu": 5.94}, "net_spin_moment_μB_per_formula_unit": 18.0}, "list_of_orders": [{"order": "parallel spins", "energy_meV_per_magnetic_atom": 0}, {"order": "spins opposed in none of the Eu1–Eu2 pairs at 3.96 Å and 1/3 of the Eu2–Eu2 pairs at 6.06 Å", "energy_meV_per_magnetic_atom": 0.1}, {"order": "spins opposed in all of the Eu1–Eu2 pairs at 3.96 Å and none of the Eu2–Eu2 pairs at 6.06 Å", "energy_meV_per_magnetic_atom": 0.1}]}, "ground_state": {"method": "r²SCAN", "program": "dft", "energy_above_hull_meV_per_atom": 0}, "notes_on_the_results": {"notes": ["By their coarse meshes of k-points, the list's energies can be several meV off.", "The lowest orders that were compared lie within 1 meV per magnetic atom of each other, so in this method the crystal would order only below about 10 K, if at all, unless other pairs of spins couple more strongly.", "Its Eu has a moment of about 6 μB, which marks it as trivalent, or nearly so. The real trivalent ion has no moment in its ground state, since its orbital moment, which is left out here, cancels its spin. r²SCAN also puts its one empty majority-spin 4f level at or just above the Fermi level, which closes any real gap or makes it far too narrow.", "The magnetic order is undecided, since the lowest states are too close to rank with confidence. One of them has opposed spins and no net moment, and the values are for another.", "No state is clearly lower than this one, of those found from 11 collinear starts. The list's distances and energies, per Eu, are from rougher runs with fewer k-points, on the structure relaxed from parallel spins. With the two compared states relaxed and with the full k-points, the best other state (spins opposed in half of the Eu1–Eu2 pairs at 3.96 Å and 2/3 of Eu2–Eu2 at 6.06 Å) lies 0.3 meV per Eu lower. That is so slight that parallel spins are shown by convention. The gap depends on the order: in r²SCAN and on the same k-points, another state, with opposed spins and no net moment, has a gap that is 0.06 eV wider. The list leaves out further states, from +0.1 up."]}}